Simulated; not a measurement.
{"formula": "Fr5PuO6", "space_group": "C2/m", "property": "relaxed structure and formation energy", "method": {"name": "r²SCAN+U (U = 1 eV on Pu)", "program": "dft", "known_error": "On 18 oxides and halides of Np and Pu in our tests, each left out of the fit of its elements' energies, it missed measured formation enthalpies by 0.04 eV per atom on average, but, partly against estimated enthalpies, it put some halides 0.05 to 0.27 too low."}, "notes": ["DFT took every step of the relaxation. No distortion of lower symmetry was looked for, except any that an order of spins or orbitals brings, so the crystal may be unstable against one.", "The values with spin–orbit coupling rest on a further run, with no atom moved and the spins started along c. All the others leave it out.", "The hull is built from a list of measured and predicted phases of these elements, in the same method. Most of those were relaxed by a learned potential and then loosely by DFT, which in a few left the potential's cell as it was.", "The energies of the metals with a U, and of O₂, F₂ and Cl₂, each have a shift that is fitted to measured formation enthalpies.", "The density takes Pu's mass number as 244.", "A label such as Fr1 counts that element's sites, in the structure's order.", "The formation energy is relative to bcc Fr (a calculated form, as the solid has never been made), Pu's fitted energy and O₂'s fitted energy.", "Our list of phases has no other structure of this formula, so none was compared.", "Nearly all the compounds of Fr from which the hull is built are copies of like elements' compounds, so a missing competing phase is likelier than usual.", "The moments on plutonium are the spins alone, without the orbital moment, which opposes the spin and is usually as large or larger. The real moments on plutonium, and their order, may be quite different, or they may vanish.", "Francium and plutonium have no stable isotopes, so this crystal is radioactive.", "The formation energy isn't corrected for spin–orbit coupling.", "In our tests on NpO₂ and PuO₂, the gap in r²SCAN+U was 0.9 to 1.4 eV too narrow (against the measured gaps in McCleskey et al., J. Appl. Phys. 113, 013515, 2013).", "With spin–orbit coupling a gap in r²SCAN+U is usually too narrow, so it needn't be nearer the real one than the gap without.", "r²SCAN+U can choose the wrong magnetic order, or give one to a crystal that really has none."], "caution": "Some of these results are doubtful; see the notes after them.", "structure": {"cell": {"a": 7.243, "b": 12.615, "c": 6.996, "beta": 109.49}, "sites": [["Fr", "2a", 0, 0, 0], ["Fr", "4g", 0, 0.3368, 0], ["Fr", "4h", 0, 0.1672, 0.5], ["Pu", "2d", 0, 0.5, 0.5], ["O", "4i", 0.3337, 0, 0.6869], ["O", "8j", 0.1724, 0.3879, 0.6761]], "relaxed_in": "r²SCAN+U (U = 1 eV on Pu)", "before_relaxation": {"source": "a guess, made by putting other elements into another crystal's structure, with its cell estimated from like compounds, by learned potentials and a fit to DFT's volumes", "space_group": "C2/m", "cell": {"a": 7.275, "b": 12.661, "c": 7.053, "beta": 109.86}, "sites": [["Fr", "2a", 0, 0, 0], ["Fr", "4g", 0, 0.336, 0], ["Fr", "4h", 0, 0.167, 0.5], ["Pu", "2d", 0, 0.5, 0.5], ["O", "4i", 0.3288, 0, 0.6855], ["O", "8j", 0.176, 0.3851, 0.6812]]}}, "values": {"formation_energy_eV_per_atom": -1.952, "energy_above_hull_meV_per_atom": 0, "band_gap_eV": 2.36, "gap_is_direct": false, "least_direct_gap_eV": 2.4, "density_g_per_cm3": 8.02, "volume_Å3_per_atom": 25.11, "magnetic_order": "ferromagnetic", "kind_of_order_is_decided_in_this_method": false, "net_moment_μB_per_formula_unit": 1.0, "band_gap_with_spin_orbit_eV": 1.89, "dimensions_of_bonding": 3, "is_polar": false, "nearest_neighbours_Å": {"Pu–O": 2.01, "Fr–O": 2.95}, "neighbours": {"Fr1": "6 O (4 at 3.03 and 2 at 3.76 Å)", "Fr2": "6 O (2 at 2.95, 2 at 3.00 and 2 at 3.90 Å) [4 more O at 4.52 to 4.54 Å]", "Fr3": "6 O (2 at 3.10, 2 at 3.13 and 2 at 3.14 Å)", "Pu": "6 O (4 at 2.01 and 2 at 2.05 Å) [PuO₆ octahedron]", "O1": "1 Pu at 2.05 Å and 5 Fr (2 at 2.95, 2 at 3.14 and 1 at 3.76 Å)", "O2": "1 Pu at 2.01 Å and 5 Fr (4 at 3.00 to 3.13 and 1 at 3.90 Å)"}, "lowest_mixture_of_other_formulas": [{"formula": "Fr4PuO5", "space_group": "I4", "share_of_atoms": 0.833, "formation_energy_eV_per_atom": -2.036, "structure_is_by_analogy": true}, {"formula": "Fr2O2", "space_group": "Immm", "share_of_atoms": 0.167, "formation_energy_eV_per_atom": -1.115, "structure_is_by_analogy": true}], "energy_above_that_mixture_meV_per_atom": -70}, "notes_on_the_results": {"notes": ["The lowest orders that were compared lie within 1 meV per magnetic atom of each other, so in this method the crystal would order only below about 10 K, if at all, unless other pairs of spins couple more strongly.", "The relaxed crystal is itself among the listed phases, one built by analogy with a form of Cs₅PuO₆.", "The magnetic order is undecided, since the lowest states are too close to rank with confidence.", "Occupations of the f shells' natural orbitals, out of 1 for each spin, with U = 1 eV on Pu: Pu, majority 0.99, 0.52 × 2, 0.50, 0.23 × 2, 0.22 and minority 0.35 × 2, 0.32, 0.20 × 3, 0.00. These 5f orbitals are found without spin–orbit coupling, which would mix them, so the real states are combinations of them.", "The electrons with a U may settle in several states, and this is the lowest that a search found in this cell.", "The band gap runs from the top of the valence bands at the zone-boundary point k = (0.5, 0.5, −0.5) in the minority spin to the bottom of the conduction bands at the zone-boundary point k = (0, 0, 0.5) in the other. The least direct gap within one spin lies at the zone-boundary point k = (0.5, 0.5, −0.5). Here k is in the reciprocal axes of the conventional cell."]}, "run_times": {"relaxation_and_ground_state": ["r²SCAN+U single point, 8 runs (12 atoms): from 22 s (36 k-points, light settings) to 1.8 min (36 k-points, spin-polarised) on 4 vCPUs (Intel Xeon), summing to 8.5 min.", "r²SCAN+U single point, 9 runs (spin-polarised): from 22 s (24 atoms, 20 k-points, light settings) to 2.3 min (24 atoms, 80 k-points) on 16 vCPUs (Intel Xeon), summing to 7.9 min.", "r²SCAN+U search for the lowest filling of the orbitals, 2 runs (12 atoms, spin-polarised, light settings): 28 s (12 k-points) and 3.3 min (8 k-points) on 4 vCPUs (Intel Xeon).", "r²SCAN+U relaxation (12 atoms, 36 k-points, spin-polarised, 7 steps): 2.2 min on 16 vCPUs (Intel Xeon).", "r²SCAN+U single point with band energies, 3 runs (12 atoms, 160 k-points, spin-polarised): from 52 s (bands at 15 k-points) to 97 s (bands at 64 k-points) on 16 vCPUs (Intel Xeon), summing to 3.6 min.", "r²SCAN+U single point with band energies (12 atoms, 3×3×3 k-mesh, bands at 12 k-points, spin-polarised): 67 s on 4 vCPUs (Intel Xeon).", "r²SCAN+U+SOC single point with band energies, 2 runs (12 atoms, 3×3×3 k-mesh): 1.9 min (bands at 12 k-points) and 13 min (with a search for the band edges over many further k-points) on 16 vCPUs (Intel Xeon).", "Together these used 8.7 vCPU-hours."]}}